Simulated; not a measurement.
{"series": "The Co vacancy on CoSi (B20)", "what_changes": "the face", "about": "These values are gathered from the members' own records, and the series may have further members that aren't given here. A pair of members is compared in the methods that have both. The methods disagree on it if two put it in opposite orders, each by more than any stated margin, and it's otherwise too close to tell if one is within that margin. Signs are counted likewise. A percentage is null where the mean size is within the margin. Agreement between methods doesn't show that they're right.", "quantities": [{"quantity": "its migration barrier in the easiest direction, in eV", "methods_and_checks": ["Plane-wave DFT, on the structures of each member's meta-GGA, which began from a learned potential's search. PBEsol and RPBE are single points. A migration barrier is the highest saddle of the lowest route found on which the defect advances without end, over the lowest form that has the same atoms, which needn't lie on that route. The faces are bare and relaxed, and are ideal cuts unless a note says otherwise. A plane's energy here is the mean of an ideal cut's two sides, so a single face of another plane can be lower. This method missed its lab check. The main method differed from 11 measured barriers of a metal's own adatom, on faces of Al, Cu, Ir, Rh and W, by 22% on average (9 too high), and gave no value for 1 more. Our limit for passing is 20%. Vacancies, formation energies and compounds' faces are unchecked."], "members": [{"member": "(100)"}, {"member": "(110)"}, {"member": "(111)"}, {"member": "(201)"}, {"member": "(210)"}]}, {"quantity": "its activation energy in the easiest direction, with its effective formation from the bulk at the exact composition, in eV", "methods_and_checks": ["Plane-wave DFT, on the structures of each member's meta-GGA, which began from a learned potential's search. PBEsol and RPBE are single points. A migration barrier is the highest saddle of the lowest route found on which the defect advances without end, over the lowest form that has the same atoms, which needn't lie on that route. The faces are bare and relaxed, and are ideal cuts unless a note says otherwise. A plane's energy here is the mean of an ideal cut's two sides, so a single face of another plane can be lower. This method missed its lab check. The main method differed from 11 measured barriers of a metal's own adatom, on faces of Al, Cu, Ir, Rh and W, by 22% on average (9 too high), and gave no value for 1 more. Our limit for passing is 20%. Vacancies, formation energies and compounds' faces are unchecked."], "members": [{"member": "(100)"}, {"member": "(110)"}, {"member": "(111)"}, {"member": "(201)"}, {"member": "(210)"}]}]}